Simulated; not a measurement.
{"formula": "CsCuBr3", "space_group": "C222_1", "property": "band gap", "method": {"name": "HSE06, without phonons or spin–orbit coupling", "program": "dft", "known_error": "In our tests on 44 magnetic insulators of 3d metals, HSE06 missed the measured gap, mostly an edge of absorption, by 0.7 eV on average, and was usually too wide."}, "notes": ["Whether the gap is direct is judged in the zone of the magnetic cell, which is twice as large as the crystal's primitive cell and folds its bands.", "The remaining notes are on the crystal's structure and ground state.", "r²SCAN+rVV10 can choose the wrong magnetic order, or give one to a crystal that really has none."], "caution": "The crystal's structure or ground state is in some doubt; see the notes after the results.", "structure": {"cell": {"a": 7.546, "b": 12.673, "c": 12.462}, "sites": [["Cs", "4a", -0.0185, 0, 0], ["Cs", "4b", 0, 0.3239, 0.25], ["Cu", "8c", -0.01, 0.343, 0.8772], ["Br", "4a", 0.4899, 0, 0], ["Br", "4b", 0, 0.8097, 0.25], ["Br", "8c", 0.2442, 0.4247, 0.7261], ["Br", "8c", 0.291, 0.2387, 0.4881]], "relaxed_in": "r²SCAN+rVV10", "starting_structure": "a measured one from the Crystallography Open Database"}, "values": {"band_gap_eV": 1.8, "gap_type": "direct", "least_direct_gap_eV": 1.8, "sizes_of_the_largest_moments_within_atomic_spheres_μB": {"Cu": 0.54, "Br": 0.16}}, "measured": ["Measured: band gap 1.8 eV (orthorhombic, face-sharing octahedral dimers, powder, 300 K, diffuse reflectance UV-Vis)."], "ground_state": {"method": "r²SCAN+rVV10", "program": "dft", "energy_above_hull_meV_per_atom": 0, "band_gap_eV": 0.58, "magnetic_order": "antiferromagnetic"}, "notes_on_the_results": {"notes": ["The remaining notes are on the crystal's structure and ground state.", "The crystal's relaxation moved far from the starting structure."]}, "run_times": {"this_property": ["HSE06 single point with band energies (40 atoms, 4 k-points, bands at 7 k-points, spin-polarised): 1.8 min on 32 vCPUs (AMD EPYC)."]}}